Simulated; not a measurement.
{"formula": "BaCaAl2", "space_group": "C2/m", "property": "plasma frequency and Fermi velocity", "method": {"name": "r²SCAN", "program": "The DFT code and BoltzTraP2 26.3.1", "known_error": "In our tests on 28 metals, its plasma frequencies missed the measured ones by 13% in the median and were mostly too high, most of all in the magnets Fe and FeSn, at 1.7 and 2.6 times the measured."}, "notes": ["BoltzTraP2 interpolated the bands from 791 irreducible k-points. The sums over the Fermi surface are at 300 K, without spin–orbit coupling. The plasma frequency is Drude's, unscreened. All electrons are taken to have one mean free path λ, which isn't calculated. Correlations that make electrons heavier are left out.", "These are the figures of the magnetic order that is given, and can change much with that order."], "caution": "Some of these results are doubtful; see the notes after them.", "structure": {"cell": {"a": 17.118, "b": 4.505, "c": 7.758, "beta": 92.99}, "sites": [["Ba", "4i", 0.1004, 0, 0.2347], ["Ca", "4i", 0.3657, 0, 0.2637], ["Al", "4i", 0.2518, 0, 0.5836], ["Al", "4i", 0.2522, 0, 0.9169]], "relaxed_in": "r²SCAN", "starting_structure": "a calculated one from the Alexandria database"}, "values": {"plasma_frequency_eV": 1.24, "rms_fermi_velocity_1e5_m_per_s": 2.77, "resistivity_times_mean_free_path_1e-16_ohm_m2": 95.8, "lowest_plasma_frequency_eV": 0.99, "highest_plasma_frequency_eV": 1.48, "resistivity_times_mean_free_path_along_best_axis_1e-16_ohm_m2": 71.3, "resistivity_times_mean_free_path_along_worst_axis_1e-16_ohm_m2": 128}, "ground_state": {"method": "r²SCAN", "program": "dft", "energy_above_hull_meV_per_atom": null, "magnetic_order": "antiferromagnetic"}, "notes_on_the_results": {"notes": ["The plasma frequency is 1.48 eV at 2° from c, 1.20 along b and 0.99 at 2° from the normal to the bc plane, with a root mean square of 1.24. On their own k-mesh, these sums have 0.28 states per eV and atom at the Fermi level.", "The resistivity times λ is 71.3 × 10⁻¹⁶ Ω m² at 3° from c, 106 along b and 128 at 3° from the normal to the bc plane, with a harmonic mean of 95.8.", "In this method it has few carriers, whose number rests on a slight overlap of the bands, so these figures are only rough.", "The remaining notes are on the crystal's structure and ground state.", "The crystal's relaxation began in space group Cmcm with 8 atoms in the primitive cell, and didn't keep that symmetry.", "The spin density's absolute value adds up to 0.61 μB per formula unit, and the moments within atomic spheres, without their signs, to 0.03. Before it's relaxed, this state lies 5.0 meV per atom below the one without spin, and 4.9 on a finer k-mesh. Another pattern of the spins is too close in energy to rank, so the pattern is in doubt, and with it the bands near the Fermi level. DFT often gives a metal weak moments that the real one lacks, so this one's may not be real.", "The energy above the hull has no value, since the competing phases weren't searched for spins that no one atom holds, which could lower them too."]}, "run_times": {"this_property": ["r²SCAN single point with band energies (16 atoms, 180 k-points, bands at 43 k-points, spin-polarised): 5.9 min on 4 vCPUs (Intel Xeon).", "r²SCAN single point with band energies, 6 runs (16 atoms, 180 k-points, spin-polarised): from 1.8 min (bands at 263 k-points) to 6.5 min (bands at 791 k-points) on 16 vCPUs (Intel Xeon), summing to 19 min.", "BoltzTraP2, band interpolation and Boltzmann transport, 4 runs (16 atoms): from 6 s (20 bands, 43 irreducible k-points) to 9 s (22 bands, 791 irreducible k-points) on 4 vCPUs, summing to 27 s.", "Together these used 5.6 vCPU-hours."]}}